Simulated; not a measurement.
{"formula": "Y6Al2CO", "space_group": "Fm-3m", "property": "orbital make-up of the electronic states", "method": {"name": "r²SCAN, with Löwdin's projections of the states", "program": "our DFT code", "known_error": "In our tests on 61 crystals, our DFT code and VASP agreed within 0.05 eV on a centre and 1 point on a share nine times in ten, but another choice of orbitals often changes a share by 10 to 60% of itself, and typically moves a centre by 0.1 eV, or by 0.3 for an early metal's d and 0.7 for a metal's p."}, "notes": ["Our DFT code projects the states on free atoms' orbitals, made orthogonal by Löwdin's method, and our own script averages over energy, so counts and shares are approximate.", "A shell's centre is the mean energy of the middle 80% of its filled states, over all its element's atoms, and its marks are the means around their 10% and 90% points. Its count includes its share of the bonds, so a formally empty shell has one too.", "What a shell has below the lowest energy that is counted, as in the 2s bands of N, O and F, is left out, so its count can be short.", "Energies are from the Fermi level, and states are counted down to −12 eV. A shell may have gaps between its marks, so its centre is a mean and needn't be a level. Weight in a distant band can pull a mark far out, and the centre too.", "Densities of states are of both spins, and are converged to about 5%, except beside narrow peaks and in dips. Those at the Fermi level are averaged over about 0.1 eV, so beside a steep edge they take in its tail.", "The rest of the states lies in shells that aren't named, such as most elements' outer s, or in no orbital, as between the atoms. Most metals' empty p shells aren't projected on, so their neighbours' counts and shares take in part of that weight.", "The d shell of Y is wide enough to take in part of the neighbours' states, so its weight in the filled states and at the Fermi level can be too high."], "structure": {"cell": {"a": 9.597}, "sites": [["Y", "24e", 0.2489, 0, 0], ["Al", "8c", 0.25, 0.25, 0.25], ["C", "4a", 0, 0, 0], ["O", "4b", 0.5, 0.5, 0.5]], "relaxed_in": "r²SCAN", "starting_structure": "a calculated one from the Alexandria database"}, "values": {"filled_shells": {"Y 4d": {"electrons_per_atom": 2.0, "centre_eV": -2.22, "lower_mark_eV": -6.2, "upper_mark_eV": -0.4}, "Al 3p": {"electrons_per_atom": 2.5, "centre_eV": -1.72, "lower_mark_eV": -3.0, "upper_mark_eV": -1.1}, "C 2p": {"electrons_per_atom": 3.3, "centre_eV": -2.66, "lower_mark_eV": -3.2, "upper_mark_eV": -1.8}, "O 2p": {"electrons_per_atom": 4.9, "centre_eV": -6.27, "lower_mark_eV": -6.4, "upper_mark_eV": -5.0}}, "states_at_the_fermi_level_per_eV_per_atom": 0.41, "mean_states_per_eV_per_atom_in_ranges_from_the_fermi_level": {"−1.5 to 0 eV": 0.5, "−0.3 to 0 eV": 0.36, "0 to 0.3 eV": 0.5, "0 to 1.5 eV": 0.76}, "shares_at_the_fermi_level_percent": {"Y 4d": 94, "C 2p": 1, "Al 3p": 1, "O 2p": 1, "the rest": 4}, "states_at_the_fermi_level_per_eV_per_atom_of_its_element": {"Y 4d": 0.64, "Al 3p": 0.015, "C 2p": 0.031, "O 2p": 0.023}}, "ground_state": {"method": "r²SCAN", "program": "our DFT code", "energy_above_hull_meV_per_atom": 0, "magnetic_order": "none"}, "notes_on_the_results": {"notes": ["Within 1.5 eV of the Fermi level the density of states, per eV and atom and averaged over about 0.1 eV, is highest (1.83) at the upper end of that range. Within 1.5 eV of the Fermi level it is lowest (0.096) at −0.80 eV."]}, "run_times": {"this_property": ["Our DFT code, r²SCAN single point with density of states (10 atoms, 7×7×7 k-mesh, 12×12×12 k-mesh for the density of states): 34 s on 4 vCPUs (AMD EPYC)."]}}